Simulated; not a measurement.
{"material": "amorphous SiO₂/largely crystalline HfO₂ with an oxide layer of 50% La and 50% Zr, at 3.6×10¹⁴ cations/cm²", "family": "thinner and thicker dipole layers between amorphous silica and largely crystalline hafnia", "design": {"dopant": "La", "codopant": "Zr", "share": 50, "cations": 4}, "added_cations_1e14_per_cm2": {"La": 1.81, "Zr": 1.81}, "method": "Learned potentials made this structure. NEP89 quenched the two films, and PET-MAD relaxed them, and then, with every mass set to 25 u, melted the middle of the stack at 5000 K, held it at 3200 K for 4.5 ps, cooled it to 1400 K in 9 ps and then to 100 K, and relaxed it. r²SCAN at 500 eV (PAW, Γ point, dipole correction) then relaxed it for up to 12 steps, towards 0.12 eV/Å. Atoms tagged 0 stayed where the potentials put them, and those tagged 2 moved as one body. The undoped stacks' and crystalline oxides' values were calculated beforehand in the DFT code, with the same PAW files. A threshold shift is the vacuum step of a blank, which is the same stack with a layer of HfO₂, less this stack's. The blank's layer has as many cations as this one. What HSE06 adds to the blank is taken from a blank with eight. No cell was tested for whether bonds still join the silica to the hafnia.", "check_against_measurements": "At this dose the method failed its check. With La, Al and Y, mean shifts from the blank were 0.165 V off, where predicting no shift gives 0.166, though the three came out in the measured order. From the stack with no layer, which wasn't the check's zero, they were 0.05 V off. The measured values were interpolated or scaled from other doses, and the other elements and quantities are unchecked at this one. Measured with La alone, in other stacks: −55 mV for each 10¹⁴/cm² (Suarez-Segovia et al., IEEE Electron Device Letters), and −0.35 V from a cap of unknown dose (Sato et al., VLSI Symposium 2008). No measured shift was compared for Zr.", "limits": "There is no silicon channel, gate metal or fixed charge, and the layer was put at the interface by hand. The potentials have no explicit long-range electrostatics. PET-MAD's energies favour large dipoles more than r²SCAN's do, so it probably exaggerates differences between layers. The slab's free faces can set its gap. The melt's height is fixed by an assumed volume for each oxide, which the added thickness mostly repeats.", "note": "This is one small glass. Its step scatters from glass to glass by 0.6 to 1.2 V, depending on the layer, so only the mean of many is a prediction. A state's shares are as the DFT code divides it among the atoms, and another division would give other shares.", "zero_of_the_shifts": "The blank only adds HfO₂ to HfO₂, which should shift nothing, yet its vacuum step lies 0.21 ± 0.05 V from that of the stack with no layer, for an unknown cause. So the zero of these shifts is unsure by about that much, and those from the blank were mostly more negative than the measured ones.", "threshold_shift_of_all_cells_V": {"mean": -0.257, "standard_error": 0.071, "cells": 127, "mean_from_the_stack_with_no_layer": -0.046}, "r2SCAN": {"vacuum_step_hafnia_less_silica_eV": -0.223, "slab_gap_eV": 4.131, "highest_filled_state_shares": {"O": 0.94, "Si": 0.01, "Hf": 0.04, "La": 0.0, "Zr": 0.0}, "lowest_empty_state_shares": {"O": 0.42, "Si": 0.02, "Hf": 0.31, "La": 0.21, "Zr": 0.05}, "threshold_shift_V": -0.699, "largest_force_left_eV_per_angstrom": 0.084, "dopants": {"La": {"effective_coordination_number": 5.36, "oxygen_bond_angstrom": 2.451, "share_of_its_oxygens_on_Si": 0.33, "share_of_its_oxygens_on_Hf": 0.83}, "Zr": {"effective_coordination_number": 5.37, "oxygen_bond_angstrom": 2.088, "share_of_its_oxygens_on_Si": 0.55, "share_of_its_oxygens_on_Hf": 0.64}}, "Si_O_Si_bridges": 43, "oxygens_on_one_Si": 10, "O_O_bonds": 0}, "structure_from_the_learned_potentials": {"cell_angstrom": [10.5, 10.5, 28.0], "elements": "O O Si Si Si O O O Si O O Si O O Si O Si O Si Si O O O O O Si O Si O O O O Si O Si Si O O Si O O O O Si O O O O O O Si O O Si O O O O O O Si O Si O Si Si O O O Si Si O O O O O O O Hf O O Hf O Hf O Hf Hf O Hf O Hf Hf O O Hf O O O Hf O O O O O O Hf O O Hf O O Hf O O Hf O Hf O Hf O Hf Hf Hf O Hf O Hf O O O Hf O O O O O O O O O Hf O O Hf O O O O O O La La O Zr Zr", "tags": "11100011100110011011101000011110000000100010011110101111001111101011100022111121112122111221121122212221122111211111211112212211121212112211111211111111111", "positions_angstrom": [[5.359, 9.134, 10.67], [9.653, 0.801, 10.457], [0.712, 6.7, 11.108], [5.177, 0.056, 6.84], [10.236, 8.836, 7.226], [8.065, 0.122, 8.539], [5.06, 2.793, 12.799], [2.082, 9.925, 10.09], [8.685, 2.79, 13.126], [1.141, 4.42, 7.619], [4.697, 5.555, 5.659], [4.663, 1.867, 14.077], [0.06, 6.138, 14.742], [2.021, 5.082, 5.254], [1.091, 3.98, 6.053], [0.684, 8.297, 11.342], [6.08, 2.756, 11.526], [6.965, 6.523, 6.802], [9.107, 10.059, 9.631], [4.844, 4.937, 9.46], [1.166, 6.239, 9.595], [5.476, 10.496, 8.403], [8.064, 6.85, 9.168], [4.266, 1.364, 6.441], [8.49, 2.088, 6.81], [3.159, 6.142, 5.785], [2.283, 10.496, 5.469], [5.3, 0.184, 10.009], [1.533, 6.117, 12.347], [1.464, 1.978, 10.407], [5.081, 6.509, 9.898], [9.384, 10.019, 6.43], [2.674, 8.983, 5.983], [4.204, 9.258, 6.56], [2.622, 1.268, 6.453], [8.585, 3.684, 6.466], [8.774, 4.814, 7.647], [2.877, 6.382, 7.372], [2.417, 0.927, 9.605], [6.706, 0.15, 6.233], [2.934, 7.616, 5.101], [1.292, 8.655, 6.814], [10.11, 2.559, 12.303], [8.154, 0.487, 6.961], [1.854, 2.555, 5.874], [8.473, 8.994, 10.668], [3.244, 4.693, 9.282], [1.917, 8.928, 15.027], [5.5, 3.87, 10.484], [9.471, 7.399, 7.033], [5.29, 7.119, 13.968], [7.084, 4.106, 5.875], [7.052, 7.147, 11.558], [0.293, 1.431, 11.41], [6.216, 5.938, 14.474], [2.933, 8.998, 12.521], [10.009, 3.853, 5.62], [5.543, 4.683, 8.023], [0.494, 1.957, 15.124], [9.548, 6.488, 11.321], [8.362, 7.384, 10.633], [4.728, 7.003, 12.419], [1.731, 9.482, 11.608], [2.164, 1.002, 8.013], [5.487, 7.527, 11.092], [2.068, 5.464, 8.435], [3.246, 1.056, 13.892], [3.938, 1.081, 10.108], [7.547, 3.271, 12.03], [8.352, 6.4, 7.665], [6.032, 5.204, 6.549], [10.206, 9.215, 8.806], [9.347, 3.28, 21.254], [1.841, 10.14, 20.636], [8.149, 3.285, 16.87], [9.163, 4.055, 14.07], [8.132, 8.251, 15.539], [7.319, 0.286, 16.361], [3.284, 8.541, 21.084], [9.548, 9.849, 14.204], [7.434, 6.835, 20.436], [0.541, 10.483, 15.234], [9.926, 8.624, 22.899], [5.847, 3.621, 19.959], [1.872, 1.545, 22.56], [3.053, 1.504, 20.898], [7.53, 10.164, 14.561], [5.018, 5.665, 19.95], [8.552, 1.448, 17.377], [4.101, 3.322, 21.05], [8.658, 1.361, 21.05], [0.785, 10.463, 18.81], [2.021, 6.883, 16.87], [6.782, 4.696, 21.795], [6.041, 10.454, 19.938], [4.651, 2.536, 15.551], [9.738, 6.974, 21.013], [7.184, 7.687, 22.826], [5.909, 6.56, 21.874], [1.985, 10.463, 17.198], [9.852, 10.115, 20.759], [1.477, 3.496, 20.761], [1.953, 8.592, 22.714], [6.518, 1.953, 20.784], [7.832, 0.911, 19.086], [0.598, 6.867, 22.474], [1.695, 6.756, 20.776], [2.342, 1.672, 19.054], [8.714, 8.35, 17.404], [2.423, 3.103, 17.014], [1.864, 4.971, 22.784], [3.798, 1.521, 17.242], [10.274, 1.773, 18.749], [7.67, 4.339, 19.362], [0.54, 3.944, 15.114], [4.214, 10.094, 16.113], [8.692, 5.184, 21.015], [2.719, 8.332, 19.044], [1.187, 3.415, 18.631], [6.268, 1.245, 10.824], [0.999, 6.773, 18.664], [2.995, 5.117, 21.075], [0.484, 3.329, 22.455], [5.652, 0.548, 13.94], [8.354, 8.483, 21.42], [9.868, 1.364, 22.742], [3.138, 8.585, 17.031], [10.201, 5.029, 19.318], [8.128, 1.52, 13.894], [7.351, 10.277, 21.418], [6.029, 7.19, 18.852], [9.888, 5.154, 22.795], [0.109, 4.191, 16.991], [5.368, 8.332, 20.637], [7.218, 8.899, 18.799], [4.909, 3.119, 18.229], [3.914, 6.707, 22.136], [4.28, 10.464, 21.322], [7.394, 6.476, 17.587], [0.014, 8.598, 18.709], [8.761, 4.936, 17.779], [4.661, 0.397, 18.629], [5.986, 8.62, 13.966], [0.66, 10.214, 22.348], [9.841, 6.694, 17.367], [4.698, 7.365, 17.434], [9.871, 10.283, 16.954], [0.956, 0.245, 12.322], [3.907, 7.377, 14.818], [2.345, 4.892, 14.843], [8.421, 6.45, 14.003], [3.874, 4.918, 16.74], [2.424, 5.089, 18.935], [1.846, 6.787, 14.274], [4.018, 9.689, 14.142]]}, "structure_after_r2SCAN": {"cell_angstrom": [10.5, 10.5, 28.0], "elements": "O O Si Si Si O O O Si O O Si O O Si O Si O Si Si O O O O O Si O Si O O O O Si O Si Si O O Si O O O O Si O O O O O O Si O O Si O O O O O O Si O Si O Si Si O O O Si Si O O O O O O O Hf O O Hf O Hf O Hf Hf O Hf O Hf Hf O O Hf O O O Hf O O O O O O Hf O O Hf O O Hf O O Hf O Hf O Hf O Hf Hf Hf O Hf O Hf O O O Hf O O O O O O O O O Hf O O Hf O O O O O O La La O Zr Zr", "tags": "11100011100110011011101000011110000000100010011110101111001111101011100022111121112122111221121122212221122111211111211112212211121212112211111211111111111", "positions_angstrom": [[5.341, 9.116, 10.645], [9.631, 0.804, 10.421], [0.644, 6.65, 11.047], [5.177, 0.056, 6.84], [10.236, 8.836, 7.226], [8.065, 0.122, 8.539], [4.996, 2.73, 12.744], [1.998, 9.906, 10.013], [8.592, 2.618, 13.08], [1.141, 4.42, 7.619], [4.697, 5.555, 5.659], [4.529, 1.761, 13.96], [-0.099, 5.832, 14.574], [2.021, 5.082, 5.254], [1.091, 3.98, 6.053], [0.616, 8.243, 11.275], [6.034, 2.735, 11.493], [6.965, 6.523, 6.802], [9.094, 10.044, 9.627], [4.831, 4.94, 9.446], [1.115, 6.24, 9.53], [5.476, 10.496, 8.403], [8.03, 6.87, 9.149], [4.266, 1.364, 6.441], [8.49, 2.088, 6.81], [3.159, 6.142, 5.785], [2.283, 10.496, 5.469], [5.279, 0.163, 10.004], [1.464, 6.026, 12.25], [1.453, 1.957, 10.428], [5.086, 6.525, 9.791], [9.384, 10.019, 6.43], [2.674, 8.983, 5.983], [4.204, 9.258, 6.56], [2.622, 1.268, 6.453], [8.585, 3.684, 6.466], [8.774, 4.814, 7.647], [2.877, 6.382, 7.372], [2.389, 0.911, 9.605], [6.706, 0.15, 6.233], [2.934, 7.616, 5.101], [1.292, 8.655, 6.814], [10.055, 2.513, 12.286], [8.154, 0.487, 6.961], [1.854, 2.555, 5.874], [8.442, 8.988, 10.662], [3.229, 4.694, 9.289], [1.702, 8.746, 14.809], [5.478, 3.876, 10.472], [9.471, 7.399, 7.033], [5.093, 6.979, 13.841], [7.084, 4.106, 5.875], [6.994, 7.133, 11.532], [0.265, 1.396, 11.398], [5.99, 5.781, 14.351], [2.93, 8.953, 12.329], [10.009, 3.853, 5.62], [5.543, 4.683, 8.023], [0.265, 1.696, 14.936], [9.482, 6.437, 11.272], [8.314, 7.38, 10.624], [4.616, 6.87, 12.268], [1.662, 9.426, 11.519], [2.164, 1.002, 8.013], [5.431, 7.503, 11.034], [2.068, 5.464, 8.435], [3.117, 0.969, 13.731], [3.905, 1.031, 10.119], [7.499, 3.248, 12.008], [8.352, 6.4, 7.665], [6.032, 5.204, 6.549], [10.206, 9.215, 8.806], [9.001, 3.086, 21.027], [1.495, 9.947, 20.408], [7.736, 3.06, 16.695], [8.992, 3.786, 14.139], [7.928, 7.989, 15.276], [7.13, -0.034, 16.143], [2.937, 8.347, 20.856], [9.354, 9.586, 13.971], [7.091, 6.647, 20.216], [0.294, 10.245, 15.047], [9.579, 8.431, 22.671], [5.513, 3.43, 19.783], [1.526, 1.352, 22.333], [2.706, 1.31, 20.67], [7.356, 9.922, 14.322], [4.68, 5.476, 19.733], [8.243, 1.241, 17.171], [3.755, 3.129, 20.823], [8.312, 1.168, 20.822], [0.435, 10.249, 18.588], [1.688, 6.732, 16.617], [6.436, 4.503, 21.567], [5.702, 10.246, 19.725], [4.441, 2.392, 15.448], [9.392, 6.781, 20.786], [6.838, 7.494, 22.598], [5.563, 6.367, 21.646], [1.676, 10.266, 16.999], [9.506, 9.922, 20.532], [1.13, 3.303, 20.533], [1.606, 8.398, 22.487], [6.202, 1.766, 20.577], [7.481, 0.706, 18.851], [0.252, 6.673, 22.246], [1.349, 6.562, 20.548], [1.991, 1.511, 18.816], [8.387, 8.156, 17.164], [2.021, 2.926, 16.71], [1.518, 4.778, 22.556], [3.433, 1.34, 17.043], [9.925, 1.569, 18.54], [7.315, 4.156, 19.14], [0.48, 3.67, 15.049], [3.94, 9.959, 16.004], [8.345, 4.99, 20.788], [2.378, 8.151, 18.818], [0.836, 3.232, 18.422], [6.248, 1.236, 10.787], [0.646, 6.565, 18.421], [2.649, 4.923, 20.847], [0.137, 3.135, 22.227], [5.497, 0.429, 13.836], [8.008, 8.29, 21.193], [9.521, 1.17, 22.515], [2.841, 8.393, 16.834], [9.844, 4.844, 19.1], [7.998, 1.279, 13.671], [7.005, 10.084, 21.191], [5.716, 6.999, 18.644], [9.542, 4.961, 22.568], [-0.266, 3.948, 16.818], [5.022, 8.138, 20.409], [6.864, 8.709, 18.564], [4.514, 3.002, 18.048], [3.567, 6.514, 21.908], [3.933, 10.271, 21.094], [7.055, 6.28, 17.362], [-0.342, 8.379, 18.504], [8.399, 4.72, 17.552], [4.313, 0.345, 18.495], [5.762, 8.493, 13.829], [0.313, 10.02, 22.121], [9.504, 6.48, 17.118], [4.363, 7.141, 17.251], [9.596, 10.069, 16.763], [0.877, 0.159, 12.278], [3.712, 7.261, 14.666], [2.244, 4.708, 14.708], [8.251, 6.105, 13.864], [3.713, 4.708, 16.586], [2.069, 4.901, 18.695], [1.653, 6.586, 14.219], [3.858, 9.592, 14.019]]}, "run_times": ["melt and quench of 2 cells with the learned potential PET-MAD, 64 runs (155 atoms): 3,767 to 5,596 s each on 4 vCPUs (AMD EPYC, Intel Xeon).", "r²SCAN relaxation, 128 runs (155 atoms): 109 to 782 s each on 16 vCPUs (AMD EPYC, Intel Xeon).", "HSE06 single point, 3 runs (155 atoms): 532 to 714 s each on 16 vCPUs (AMD EPYC, Intel Xeon)."]}